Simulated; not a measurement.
{"formula": "V4Rh4Ir5", "space_group": "I4/m", "property": "relaxed structure and formation energy", "method": {"name": "r²SCAN", "program": "dft", "known_error": "On alloys and other crystals with few anions or none in our tests, it missed measured formation enthalpies by 0.05 eV per atom and volumes by 1.5% on average. Its competing phases and elements may have used any of our builds. Put on one zero, their energies agreed within 0.13 meV per atom in nine of ten, but about one magnetic run in fifty ended in another state."}, "notes": ["A learned potential took the relaxation's first steps, and DFT finished it. No distortion of lower symmetry was looked for, except any that an order of spins or orbitals brings, so the crystal may be unstable against one.", "The values with spin–orbit coupling rest on a further run, with no atom moved. All the others leave it out.", "The hull is built from a list of measured and predicted phases of these elements, in the same method. Most of those were relaxed by a learned potential and then loosely by DFT, which in a few left the potential's cell as it was.", "In our tests the cohesive energies of 22 transition metals missed by 0.4 eV per atom on average, and a compound carries its elements' errors in proportion.", "The states at the Fermi level are averaged over about 0.1 eV.", "A label such as Ir1 counts that element's sites, in the structure's order.", "The formation energy is relative to bcc V, fcc Rh and fcc Ir.", "Our list of phases has no other structure of this formula, so none was compared."], "values": {"formation_energy_eV_per_atom": -0.449, "energy_above_hull_meV_per_atom": 64, "cohesive_energy_eV_per_atom": 6.3, "band_gap_eV": 0.0, "states_at_fermi_level_per_eV_per_atom": 0.83, "unenhanced_sommerfeld_coefficient_mJ_per_K2_per_mol_of_atoms": 1.96, "density_g_per_cm3": 14.67, "volume_Å3_per_atom": 13.73, "magnetic_order": "none", "formation_energy_with_spin_orbit_eV_per_atom": -0.449, "band_gap_with_spin_orbit_eV": 0.0, "states_at_fermi_level_with_spin_orbit_per_eV_per_atom": 0.85, "dimensions_of_bonding": 3, "is_polar": false, "nearest_neighbours_Å": {"V–Rh": 2.57, "V–Ir": 2.63}, "neighbours": {"V": "4 Rh (2 at 2.57, 1 at 2.60 and 1 at 2.75 Å), 6 Ir at 2.63 to 2.67 Å and 2 V at 2.91 Å [cuboctahedron]", "Rh": "4 V (2 at 2.57, 1 at 2.60 and 1 at 2.75 Å), 3 Ir at 2.67 Å and 5 Rh (4 at 2.78 and 1 at 2.86 Å) [cuboctahedron]", "Ir1": "4 V at 2.63 Å and 8 Ir at 2.71 Å [cuboctahedron]", "Ir2": "5 V (1 at 2.65, 2 at 2.66 and 2 at 2.67 Å), 3 Rh at 2.67 Å and 4 Ir (2 at 2.71 and 2 at 2.72 Å) [cuboctahedron]"}, "lowest_mixture_of_other_formulas": [{"formula": "VRh3", "space_group": "P6_3/mmc", "share_of_atoms": 0.41, "formation_energy_eV_per_atom": -0.424, "structure_is_from": "the Materials Project"}, {"formula": "VIr3", "space_group": "P6_3/mmc", "share_of_atoms": 0.359, "formation_energy_eV_per_atom": -0.554, "structure_is_from": "the Materials Project"}, {"formula": "VIr", "space_group": "Cmmm", "share_of_atoms": 0.231, "formation_energy_eV_per_atom": -0.605, "structure_is_from": "the Materials Project"}], "energy_above_that_mixture_meV_per_atom": 64}, "structure": {"cell": {"a": 9.666, "c": 3.82}, "sites": [["V", "8h", 0.1372, 0.2348, 0], ["Rh", "8h", 0.0887, 0.6186, 0], ["Ir", "2a", 0, 0, 0], ["Ir", "8h", 0.3076, 0.4499, 0]], "relaxed_in": "r²SCAN", "before_relaxation": {"source": "a calculated one from the Alexandria database", "space_group": "I4/m", "cell": {"a": 9.758, "c": 3.842}, "sites": [["V", "8h", 0.138, 0.2341, 0], ["Rh", "8h", 0.0884, 0.6192, 0], ["Ir", "2a", 0, 0, 0], ["Ir", "8h", 0.3076, 0.452, 0]]}}, "notes_on_the_results": {"notes": ["The VRh₃ in the mixture lies 9 meV per atom below a measured form, which is in space group Pm-3m (COD 1523066).", "The VIr₃ in the mixture lies 19 meV per atom below a measured form, which is in space group Pm-3m (COD 1538096).", "No lower state came from starting with parallel or opposed spins."]}, "run_times": {"relaxation_and_ground_state": ["The learned potential PET-OMat, first guess at the structure, which DFT may not use (13 atoms): 9 s on 4 vCPUs (AMD EPYC).", "r²SCAN single point, 12 runs (13 atoms): from 16 s (192 k-points, light settings) to 40 s (180 k-points, spin-polarised, light settings) on 4 vCPUs (Intel Xeon), summing to 6.5 min.", "r²SCAN single point, 9 runs: from 16 s (13 atoms, 180 k-points, spin-polarised, light settings) to 2.2 min (26 atoms, 96 k-points, spin-polarised, light settings) on 16 vCPUs (Intel Xeon), summing to 5.3 min.", "r²SCAN relaxation (13 atoms, 320 k-points, 6 steps): 18 s on 16 vCPUs (Intel Xeon).", "r²SCAN single point with band energies (13 atoms, 320 k-points, bands at 195 k-points): 38 s on 16 vCPUs (Intel Xeon).", "r²SCAN single point with density of states (13 atoms, 162 k-points, 1,296-point k-mesh for the density of states): 14 s on 16 vCPUs (Intel Xeon).", "r²SCAN+SOC single point with density of states (13 atoms, 162 k-points, 1,296-point k-mesh for the density of states): 40 s on 16 vCPUs (Intel Xeon).", "Together these used 2.3 vCPU-hours."]}}